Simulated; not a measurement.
{"formula": "Y3CrO6", "space_group": "R-3", "property": "dielectric response", "method": {"name": "r²SCAN+U (U = 1 eV on Cr) finite displacements for the vibrations and the Born charges, by forces and Berry phases, and HSE06 perturbation theory for the electronic permittivity, at 0 K, in its magnetic order", "program": "dft", "known_error": "In our tests of this method on magnetic insulators in which HSE06 gave a value, most of them with a U, the electronic permittivity was typically 5% from the measured one (12 crystals, whose mean errors reached 10%), and the static one typically 7% (15, many measured at room temperature, whose mean errors reached 21%)."}, "notes": ["Perturbation theory here doesn't take r²SCAN with spin, so the electronic permittivity is HSE06's, on the same structure.", "The indices and the reflectance, at normal incidence, hold well below the gap and above the vibrations, and the polarisability is by Clausius and Mossotti's relation. A single permittivity is a mean over directions, and the single index and the reflectance follow from the mean electronic permittivity. The principal indices are listed lowest first, and the birefringence is their spread.", "Tensors have x along a and y in the plane of a and b, and a Born tensor is that of the atom at its site's listed position, with a row for each direction of the field. An element's sites are numbered in the structure's order.", "The listed frequencies are harmonic, at Γ and transverse, with each degenerate set given once. Stability away from Γ wasn't calculated.", "The remaining notes are on the crystal's structure and ground state.", "In our tests on oxides, the gap in r²SCAN with a U missed measured ones by 0.5 eV on average, and was about as often too wide as too narrow.", "r²SCAN+U can choose the wrong magnetic order, or give one to a crystal that really has none."], "caution": "The crystal's structure or ground state is in some doubt; see the notes after the results.", "values": {"static_permittivity": 11.7, "electronic_permittivity": 3.83, "ionic_permittivity": 7.92, "refractive_index": 1.96, "principal_refractive_indices": [1.934, 1.967, 1.967], "birefringence": 0.034, "reflectance_below_the_gap": 0.105, "electronic_polarisability_Å3_per_formula_unit": 15.6, "static_permittivity_tensor": [[12.0, 0, 0], [0, 12.0, 0], [0, 0, 11.2]], "electronic_permittivity_tensor": [[3.87, 0, 0], [0, 3.87, 0], [0, 0, 3.74]], "born_charges_e": [{"site": "Y", "mean": 3.71, "tensor": [[3.82, 0.03, 0], [0.05, 3.72, 0.02], [-0.12, -0.01, 3.59]]}, {"site": "Cr1", "mean": 3.02, "tensor": [[2.81, -0.02, 0], [0.02, 2.81, 0], [0, 0, 3.45]]}, {"site": "Cr2", "mean": 3.18, "tensor": [[3.6, 0.12, 0], [-0.12, 3.6, 0], [0, 0, 2.32]]}, {"site": "O1", "mean": -2.38, "tensor": [[-2.45, 0.16, -0.22], [0.14, -2.78, 0.42], [-0.24, 0.5, -1.91]]}, {"site": "O2", "mean": -2.36, "tensor": [[-2.02, 0.07, -0.11], [0.1, -2.42, 0.48], [0.02, 0.39, -2.64]]}], "infrared_active_frequencies_cm-1": [120, 132, 184, 198, 251, 275, 283, 284, 326, 360, 363, 386, 392, 409, 419, 447, 476, 484, 535, 580], "permittivity_that_each_adds": [0.0, 0.05, 0.0, 0.16, 0.26, 0.68, 0.99, 0.57, 0.54, 0.06, 1.4, 0.21, 0.61, 0.47, 0.54, 1.01, 0.03, 0.14, 0.13, 0.05], "other_optical_frequencies_cm-1": [147, 167, 179, 205, 249, 273, 282, 315, 343, 391, 396, 398, 412, 471, 505, 577, 610, 634], "highest_polar_longitudinal_frequency_cm-1": 667}, "structure": {"cell": {"a": 9.345, "c": 10.662}, "sites": [["Y", "18f", 0.0426, 0.2676, 0.2017], ["Cr", "3a", 0, 0, 0], ["Cr", "3b", 0, 0, 0.5], ["O", "18f", 0.0279, 0.1841, 0.8868], ["O", "18f", 0.0284, 0.2021, 0.4031]], "relaxed_in": "r²SCAN+U (U = 1 eV on Cr)", "starting_structure": "a calculated one from the Alexandria database"}, "ground_state": {"method": "r²SCAN+U", "program": "dft", "energy_above_hull_meV_per_atom": 30, "magnetic_order": "ferromagnetic", "kind_of_order_is_decided_in_this_method": false}, "notes_on_the_results": {"notes": ["Of the 7.92 that the ions add to the mean permittivity, 1.40 comes from the vibration at 363 cm⁻¹ (kinetic energy 66% O and 28% Cr), 1.01 from that at 447 cm⁻¹ (75% O and 23% Cr) and 0.99 from that at 283 cm⁻¹ (36% Cr, 34% Y and 30% O). The lowest vibration that adds 0.1 or more is at 198 cm⁻¹ (66% Y, 18% O and 16% Cr), and adds 0.16. The polar vibrations' mean frequency, weighted by what each adds and taken over inverse squares, is 334 cm⁻¹.", "The lowest optical vibration's kinetic energy is 80% Y and 16% O, and the highest one's 99% O.", "The structure's symmetry forbids piezoelectricity.", "For comparison, the crystal was relaxed again and calculated wholly in PBEsol, with a U of 2.8 eV on Cr. Its volume there is 1.5% smaller. Its gap on the k-mesh is then 2.92 eV. That gives a mean electronic permittivity of 4.44 and a static one of 12.4, with the lowest vibration at 118 cm⁻¹. That relaxation, and any run in PBEsol with phonons or Berry phases, count in this record's times, but not in its values.", "The remaining notes are on the crystal's structure and ground state.", "The magnetic order is undecided, since the lowest states are too close to rank with confidence."]}, "run_times": {"this_property": ["r²SCAN+U finite-difference Γ-point phonons with their ground state (20 atoms, 54 k-points, spin-polarised): 2.3 min on 16 vCPUs (AMD EPYC).", "r²SCAN+U single point with Berry-phase polarisation (20 atoms, 4×4×4 k-mesh, spin-polarised): 30 s on 4 vCPUs (Intel Xeon).", "r²SCAN+U single point with Berry-phase polarisation, 20 runs (20 atoms, 4×4×4 k-mesh, spin-polarised): 12 to 53 s each on 16 vCPUs, summing to 9.3 min.", "HSE06 single point (20 atoms, 3×3×3 k-mesh, spin-polarised): 18 s on 16 vCPUs (AMD EPYC).", "HSE06 DFPT permittivity and Born charges with their ground state (20 atoms, 3×3×3 k-mesh, further k-points of its own for the field's response, spin-polarised): 2.6 min on 32 vCPUs (AMD EPYC).", "PBEsol+U single point (20 atoms, 54 k-points, spin-polarised): 12 s on 4 vCPUs (AMD EPYC).", "PBEsol+U single point (20 atoms, 160 k-points, spin-polarised): 10 s on 16 vCPUs (AMD EPYC).", "PBEsol+U relaxation (20 atoms, 54 k-points, spin-polarised, 5 steps): 11 s on 16 vCPUs (AMD EPYC).", "PBEsol+U single point with band energies, 3 runs (20 atoms, 160 k-points, spin-polarised): from 18 s (bands at 55 k-points) to 20 s (bands at 30 k-points) on 16 vCPUs, summing to 56 s.", "PBEsol+U DFPT Γ-point phonons, permittivity and Born charges with their ground state (20 atoms, 54 k-points, further k-points of its own for the field's response, spin-polarised): 52 s on 16 vCPUs (AMD EPYC).", "Together these used 5.2 vCPU-hours."]}}